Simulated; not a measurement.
{"formula": "NaCoH2BP2O9", "space_group": "P2_1/c", "property": "band gap and magnetic moments under pressure", "method": {"name": "r²SCAN+U (U = 2.3 eV on Co), from cells of slightly less and more volume with the shape and atoms relaxed, at 0 K", "program": "dft", "known_error": "In our tests of r²SCAN on nine mostly stiff crystals without moments, the gap's dE/d ln V was on average 1.0 eV from the measured one and its dE/dP 7 meV per GPa, though a soft crystal's error per GPa can be many times that, and those tests say nothing of a magnet's slopes."}, "notes": ["The remaining notes are on the crystal's structure and ground state.", "In our tests on oxides, the gap in r²SCAN with a U missed measured ones by 0.5 eV on average, and was about as often too wide as too narrow.", "r²SCAN+U can choose the wrong magnetic order, or give one to a crystal that really has none."], "caution": "The crystal's structure or ground state is in some doubt; see the notes after the results.", "structure": {"cell": {"a": 6.52, "b": 11.348, "c": 9.622, "beta": 107.44}, "sites": [["Na", "4e", 0.0722, 0.187, 0.0527], ["Co", "4e", 0.3815, 0.0758, 0.5992], ["H", "4e", 0.2597, 0.6718, 0.709], ["H", "4e", 0.423, 0.6391, 0.2271], ["B", "4e", 0.2681, 0.5468, 0.3488], ["P", "4e", 0.077, 0.5627, 0.8166], ["P", "4e", 0.4684, 0.1733, 0.9332], ["O", "4e", 0.0324, 0.5481, 0.2748], ["O", "4e", 0.0702, 0.1143, 0.605], ["O", "4e", 0.1046, 0.6557, 0.7014], ["O", "4e", 0.301, 0.5301, 0.9123], ["O", "4e", 0.3065, 0.6441, 0.4541], ["O", "4e", 0.3177, 0.066, 0.9285], ["O", "4e", 0.3642, 0.2248, 0.4835], ["O", "4e", 0.3951, 0.5579, 0.2486], ["O", "4e", 0.4926, 0.6934, 0.7137]], "relaxed_in": "r²SCAN+U (U = 2.3 eV on Co)", "starting_structure": "a calculated one from the Materials Project"}, "values": {"gap_slope_with_pressure_meV_per_GPa": -18.3, "gap_slope_with_log_volume_eV": 1.13, "least_direct_gap_slope_with_log_volume_eV": 1.16, "log_moment_slope_with_log_volume": -0.01, "hydrostatic_bulk_modulus_GPa": 61.6}, "ground_state": {"method": "r²SCAN+U", "program": "dft", "energy_above_hull_meV_per_atom": 0, "band_gap_eV": 3.81, "magnetic_order": "ferromagnetic", "kind_of_order_is_decided_in_this_method": false}, "notes_on_the_results": {"notes": ["With 2% less and more volume (steps of 0.02 in ln V), and the shape and atoms relaxed, in the same magnetic order, the pressure changes by +1.30 and −1.17 GPa, which is a bulk modulus of 61.6 GPa. Each 1% of volume changes a by 0.21%, b by 0.54% and c by 0.22%, and the angles too.", "The r²SCAN+U gap changes by −24 meV when squeezed and by +22 meV when stretched, so dE/d ln V is 1.13 eV and dE/dP is −18.3 meV per GPa.", "The least direct gap changes by −24 meV when squeezed and by +22 meV when stretched, so its dE/d ln V is 1.16 eV and its dE/dP is −18.8 meV per GPa.", "The integral of the spin density's size, which is 0.19 μB per atom, changes by +0.01% when squeezed and by −0.01% when stretched, so d ln m/d ln V is −0.01. The net moment doesn't change.", "The remaining notes are on the crystal's structure and ground state.", "The magnetic order is undecided, since the lowest states are too close to rank with confidence."]}, "run_times": {"this_property": ["r²SCAN+U relaxation in a fixed cell, 9 runs (64 atoms, 60 k-points, spin-polarised): from 63 s (2 steps) to 3.5 min (8 steps) on 16 vCPUs, summing to 20 min.", "r²SCAN+U single point with band energies, 3 runs (64 atoms, 60 k-points, bands at 42 k-points, spin-polarised): 66 to 75 s each on 16 vCPUs (AMD EPYC), summing to 3.5 min.", "Together these used 6.2 vCPU-hours."]}}